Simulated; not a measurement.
{"series": "Core levels of the products of the adsorption of MeOH on bare HfO₂", "what_changes": "its form and face", "about": "These values are gathered from the members' own records, and the series may have further members that aren't given here. A pair of members is compared in the methods that have both. The methods disagree on it if two put it in opposite orders, each by more than any stated margin, and it's otherwise too close to tell if one is within that margin. Signs are counted likewise. A percentage is null where the mean size is within the margin. Agreement between methods doesn't show that they're right.", "quantities": [{"quantity": "O 1s binding energy from the clean face's vacuum level, in eV", "methods_and_checks": ["Plane-wave PAW DFT in VASP 6.6.1, as the difference of total energies with and without a core hole, corrected on a surface for the hole's periodic images. Each functional takes the same structure, which r²SCAN+rVV10 in our DFT code relaxed, mostly from a learned potential's proposal. Each element's binding energies are tied to one measured line, so the functionals' agreement on their size shows little, and it's their changes between members that test them. The runs have a frozen core, and on our test molecules r²SCAN's 2p shifts of Al, Si, P and S were on average 6 to 7% larger than all-electron PySCF's, by up to 0.6 eV, and some metals' were off by as large a share or more. A small shift whose initial- and final-state parts nearly cancel can be off by a larger one. A member with unlike atoms of an element gives the sort that its note names. Unless the quantity names an element, that atom can be of another element from one member to the next, as the one that binds comes first. Outside metals each face has its own zero, its vacuum level, so a change of binding energy between faces includes that of their potentials, and spectra wouldn't show it as it stands. Members can differ in their site and coverage, and their own records have the known errors."], "members": [{"member": "bare monoclinic HfO₂(001)", "note": "1s of O in CH3O, bonded to C, and to Hf of the surface; its sort is unchecked against measurements", "r²SCAN": 536.98, "HSE06": 536.94, "PBEsol": 537.11}, {"member": "bare amorphous HfO₂", "note": "1s of O in CH3O, bonded to C, and to Hf of the surface; its sort is unchecked against measurements", "r²SCAN": 536.02, "HSE06": 535.96, "PBEsol": 536.18}], "agreement": {"margin": 0.1, "all methods": {"on_each_member's_sign": {"agree": 2, "disagree": 0}, "on_each_pair's_order": {"agree": 1, "disagree": 0}}, "HSE06 against r²SCAN": {"on_each_member's_sign": {"agree": 2, "disagree": 0}, "on_each_pair's_order": {"agree": 1, "disagree": 0}, "mean_difference": -0.05, "mean_absolute_difference_as_percent_of_the_mean_size": 0.0, "mean_absolute_difference_in_changes_between_members_as_percent_of_their_mean_size": 2.1}, "PBEsol against r²SCAN": {"on_each_member's_sign": {"agree": 2, "disagree": 0}, "on_each_pair's_order": {"agree": 1, "disagree": 0}, "mean_difference": 0.145, "mean_absolute_difference_as_percent_of_the_mean_size": 0.0, "mean_absolute_difference_in_changes_between_members_as_percent_of_their_mean_size": 3.1}}}, {"quantity": "shift from free MeOH's O bonded to H and C, in eV", "methods_and_checks": ["Plane-wave PAW DFT in VASP 6.6.1, as the difference of total energies with and without a core hole, corrected on a surface for the hole's periodic images. Each functional takes the same structure, which r²SCAN+rVV10 in our DFT code relaxed, mostly from a learned potential's proposal. Each element's binding energies are tied to one measured line, so the functionals' agreement on their size shows little, and it's their changes between members that test them. The runs have a frozen core, and on our test molecules r²SCAN's 2p shifts of Al, Si, P and S were on average 6 to 7% larger than all-electron PySCF's, by up to 0.6 eV, and some metals' were off by as large a share or more. A small shift whose initial- and final-state parts nearly cancel can be off by a larger one. A member with unlike atoms of an element gives the sort that its note names. Unless the quantity names an element, that atom can be of another element from one member to the next, as the one that binds comes first. Outside metals each face has its own zero, its vacuum level, so a change of binding energy between faces includes that of their potentials, and spectra wouldn't show it as it stands. Members can differ in their site and coverage, and their own records have the known errors."], "members": [{"member": "bare monoclinic HfO₂(001)", "note": "1s of O in CH3O, bonded to C, and to Hf of the surface; counted from free MeOH's O bonded to H and C; its sort is unchecked against measurements", "r²SCAN": -2.13, "HSE06": -2.16, "PBEsol": -2.07}, {"member": "bare amorphous HfO₂", "note": "1s of O in CH3O, bonded to C, and to Hf of the surface; counted from free MeOH's O bonded to H and C; its sort is unchecked against measurements", "r²SCAN": -3.08, "HSE06": -3.14, "PBEsol": -3.0}], "agreement": {"margin": 0.1, "all methods": {"on_each_member's_sign": {"agree": 2, "disagree": 0}, "on_each_pair's_order": {"agree": 1, "disagree": 0}}, "HSE06 against r²SCAN": {"on_each_member's_sign": {"agree": 2, "disagree": 0}, "on_each_pair's_order": {"agree": 1, "disagree": 0}, "mean_difference": -0.045, "mean_absolute_difference_as_percent_of_the_mean_size": 1.7, "mean_absolute_difference_in_changes_between_members_as_percent_of_their_mean_size": 3.2}, "PBEsol against r²SCAN": {"on_each_member's_sign": {"agree": 2, "disagree": 0}, "on_each_pair's_order": {"agree": 1, "disagree": 0}, "mean_difference": 0.07, "mean_absolute_difference_as_percent_of_the_mean_size": 2.7, "mean_absolute_difference_in_changes_between_members_as_percent_of_their_mean_size": 2.1}}}, {"quantity": "C 1s binding energy from the clean face's vacuum level, in eV", "methods_and_checks": ["Plane-wave PAW DFT in VASP 6.6.1, as the difference of total energies with and without a core hole, corrected on a surface for the hole's periodic images. Each functional takes the same structure, which r²SCAN+rVV10 in our DFT code relaxed, mostly from a learned potential's proposal. Each element's binding energies are tied to one measured line, so the functionals' agreement on their size shows little, and it's their changes between members that test them. The runs have a frozen core, and on our test molecules r²SCAN's 2p shifts of Al, Si, P and S were on average 6 to 7% larger than all-electron PySCF's, by up to 0.6 eV, and some metals' were off by as large a share or more. A small shift whose initial- and final-state parts nearly cancel can be off by a larger one. A member with unlike atoms of an element gives the sort that its note names. Unless the quantity names an element, that atom can be of another element from one member to the next, as the one that binds comes first. Outside metals each face has its own zero, its vacuum level, so a change of binding energy between faces includes that of their potentials, and spectra wouldn't show it as it stands. Members can differ in their site and coverage, and their own records have the known errors."], "members": [{"member": "bare monoclinic HfO₂(001)", "note": "1s of C in CH3O, bonded to 3 H and O; its sort is unchecked against measurements", "r²SCAN": 291.78, "HSE06": 291.79, "PBEsol": 291.72}, {"member": "bare amorphous HfO₂", "note": "1s of C in CH3O, bonded to 3 H and O; its sort is unchecked against measurements", "r²SCAN": 291.06, "HSE06": 291.07, "PBEsol": 291.04}], "agreement": {"margin": 0.1, "all methods": {"on_each_member's_sign": {"agree": 2, "disagree": 0}, "on_each_pair's_order": {"agree": 1, "disagree": 0}}, "HSE06 against r²SCAN": {"on_each_member's_sign": {"agree": 2, "disagree": 0}, "on_each_pair's_order": {"agree": 1, "disagree": 0}, "mean_difference": 0.01, "mean_absolute_difference_as_percent_of_the_mean_size": 0.0, "mean_absolute_difference_in_changes_between_members_as_percent_of_their_mean_size": 0.0}, "PBEsol against r²SCAN": {"on_each_member's_sign": {"agree": 2, "disagree": 0}, "on_each_pair's_order": {"agree": 1, "disagree": 0}, "mean_difference": -0.04, "mean_absolute_difference_as_percent_of_the_mean_size": 0.0, "mean_absolute_difference_in_changes_between_members_as_percent_of_their_mean_size": 5.6}}}, {"quantity": "shift from free MeOH's C bonded to 3 H and O, in eV", "methods_and_checks": ["Plane-wave PAW DFT in VASP 6.6.1, as the difference of total energies with and without a core hole, corrected on a surface for the hole's periodic images. Each functional takes the same structure, which r²SCAN+rVV10 in our DFT code relaxed, mostly from a learned potential's proposal. Each element's binding energies are tied to one measured line, so the functionals' agreement on their size shows little, and it's their changes between members that test them. The runs have a frozen core, and on our test molecules r²SCAN's 2p shifts of Al, Si, P and S were on average 6 to 7% larger than all-electron PySCF's, by up to 0.6 eV, and some metals' were off by as large a share or more. A small shift whose initial- and final-state parts nearly cancel can be off by a larger one. A member with unlike atoms of an element gives the sort that its note names. Unless the quantity names an element, that atom can be of another element from one member to the next, as the one that binds comes first. Outside metals each face has its own zero, its vacuum level, so a change of binding energy between faces includes that of their potentials, and spectra wouldn't show it as it stands. Members can differ in their site and coverage, and their own records have the known errors."], "members": [{"member": "bare monoclinic HfO₂(001)", "note": "1s of C in CH3O, bonded to 3 H and O; counted from free MeOH's C bonded to 3 H and O; its sort is unchecked against measurements", "r²SCAN": -0.73, "HSE06": -0.73, "PBEsol": -0.76}, {"member": "bare amorphous HfO₂", "note": "1s of C in CH3O, bonded to 3 H and O; counted from free MeOH's C bonded to 3 H and O; its sort is unchecked against measurements", "r²SCAN": -1.44, "HSE06": -1.45, "PBEsol": -1.44}], "agreement": {"margin": 0.1, "all methods": {"on_each_member's_sign": {"agree": 2, "disagree": 0}, "on_each_pair's_order": {"agree": 1, "disagree": 0}}, "HSE06 against r²SCAN": {"on_each_member's_sign": {"agree": 2, "disagree": 0}, "on_each_pair's_order": {"agree": 1, "disagree": 0}, "mean_difference": -0.005, "mean_absolute_difference_as_percent_of_the_mean_size": 0.5, "mean_absolute_difference_in_changes_between_members_as_percent_of_their_mean_size": 1.4}, "PBEsol against r²SCAN": {"on_each_member's_sign": {"agree": 2, "disagree": 0}, "on_each_pair's_order": {"agree": 1, "disagree": 0}, "mean_difference": -0.015, "mean_absolute_difference_as_percent_of_the_mean_size": 1.4, "mean_absolute_difference_in_changes_between_members_as_percent_of_their_mean_size": 4.2}}}, {"quantity": "shift from the substrate's own line, of a surface atom that the species has changed, in eV", "methods_and_checks": ["Plane-wave PAW DFT in VASP 6.6.1, as the difference of total energies with and without a core hole, corrected on a surface for the hole's periodic images. Each functional takes the same structure, which r²SCAN+rVV10 in our DFT code relaxed, mostly from a learned potential's proposal. Each element's binding energies are tied to one measured line, so the functionals' agreement on their size shows little, and it's their changes between members that test them. The runs have a frozen core, and on our test molecules r²SCAN's 2p shifts of Al, Si, P and S were on average 6 to 7% larger than all-electron PySCF's, by up to 0.6 eV, and some metals' were off by as large a share or more. A small shift whose initial- and final-state parts nearly cancel can be off by a larger one. A member with unlike atoms of an element gives the sort that its note names. Unless the quantity names an element, that atom can be of another element from one member to the next, as the one that binds comes first. Outside metals each face has its own zero, its vacuum level, so a change of binding energy between faces includes that of their potentials, and spectra wouldn't show it as it stands. Members can differ in their site and coverage, and their own records have the known errors."], "members": [{"member": "bare monoclinic HfO₂(001)", "note": "4f7/2 of surface Hf bonded to 4 O, and to O of the species; its sort is unchecked against measurements", "r²SCAN": -0.35, "HSE06": -0.34, "PBEsol": -0.3}, {"member": "bare amorphous HfO₂", "note": "4f7/2 of surface Hf bonded to 5 O, and to O of the species; its sort is unchecked against measurements", "r²SCAN": -0.41, "HSE06": -0.43, "PBEsol": -0.4}], "agreement": {"margin": 0.1, "all methods": {"on_each_member's_sign": {"agree": 2, "disagree": 0}, "on_each_pair's_order": {"agree": 0, "disagree": 0, "too_close_to_tell": 1}}, "HSE06 against r²SCAN": {"on_each_member's_sign": {"agree": 2, "disagree": 0}, "on_each_pair's_order": {"agree": 0, "disagree": 0, "too_close_to_tell": 1}, "mean_difference": -0.005, "mean_absolute_difference_as_percent_of_the_mean_size": 3.9, "mean_absolute_difference_in_changes_between_members_as_percent_of_their_mean_size": null}, "PBEsol against r²SCAN": {"on_each_member's_sign": {"agree": 2, "disagree": 0}, "on_each_pair's_order": {"agree": 0, "disagree": 0, "too_close_to_tell": 1}, "mean_difference": 0.03, "mean_absolute_difference_as_percent_of_the_mean_size": 7.9, "mean_absolute_difference_in_changes_between_members_as_percent_of_their_mean_size": null}}}]}